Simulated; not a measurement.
{"material": "amorphous SiO₂/largely crystalline HfO₂ with an oxide layer of 75% W and 25% Sr", "family": "dipole layers between amorphous silica and largely crystalline hafnia", "design": {"dopant": "W", "codopant": "Sr", "share": 25}, "added_cations_1e14_per_cm2": {"Sr": 1.81, "W": 5.44}, "method": "Learned potentials made this structure. NEP89 quenched the two films, and PET-MAD relaxed them, and then, with every mass set to 25 u, melted the middle of the stack at 5000 K, held it at 3200 K for 4.5 ps, cooled it to 1400 K in 9 ps and then to 100 K, and relaxed it. r²SCAN at 500 eV (PAW, Γ point, dipole correction) then relaxed it for up to 12 steps, towards 0.12 eV/Å. Atoms tagged 0 stayed where the potentials put them, and those tagged 2 moved as one body. The undoped stacks' and crystalline oxides' values were calculated beforehand in the DFT code, with the same PAW files. A threshold shift is the vacuum step of a blank, which is the same stack with a layer of HfO₂, less this stack's.", "check_against_measurements": "This method missed its check: for six elements, differences between mean shifts were 0.32 V off, where 0.25 was allowed and predicting no change gives 0.44. That supports a large change's direction, and not its size. The other quantities are unchecked. Measured with Sr alone, in other stacks: the most negative of five caps of unknown dose (Kirsch et al., Applied Physics Letters, 2008), whose shifts were 0.25 to 0.6 V in size (Sivasubramani et al., VLSI Symposium 2007). No measured shift was compared for W.", "limits": "There is no silicon channel, gate metal or fixed charge, and the layer was put at the interface by hand. The potentials have no explicit long-range electrostatics. PET-MAD's energies favour large dipoles more than r²SCAN's do, so it probably exaggerates differences between layers. The slab's free faces can set its gap. The melt's height is fixed by an assumed volume for each oxide, which the added thickness mostly repeats.", "note": "This is one small glass. Its step scatters from glass to glass by 0.6 to 1.2 V, depending on the layer, so only the mean of many is a prediction. A state's shares are as the DFT code divides it among the atoms, and another division would give other shares.", "zero_of_the_shifts": "The blank only adds HfO₂ to HfO₂, which should shift nothing, yet its vacuum step lies 0.26 ± 0.05 V from that of the stack with no layer, for an unknown cause. So the zero of these shifts is unsure by about that much, and those from the blank were mostly more negative than the measured ones.", "threshold_shift_of_all_cells_V": {"mean": -0.501, "standard_error": 0.077, "cells": 128, "mean_from_the_stack_with_no_layer": -0.236}, "r2SCAN": {"vacuum_step_hafnia_less_silica_eV": -0.529, "slab_gap_eV": 1.978, "highest_filled_state_shares": {"O": 0.94, "Si": 0.0, "Hf": 0.05, "W": 0.01, "Sr": 0.0}, "lowest_empty_state_shares": {"O": 0.38, "Si": 0.04, "Hf": 0.0, "W": 0.59, "Sr": 0.0}, "threshold_shift_V": -1.146, "largest_force_left_eV_per_angstrom": 0.053, "dopants": {"Sr": {"effective_coordination_number": 5.03, "oxygen_bond_angstrom": 2.598, "share_of_its_oxygens_on_Si": 0.33, "share_of_its_oxygens_on_Hf": 0.42}, "W": {"effective_coordination_number": 4.51, "oxygen_bond_angstrom": 1.835, "share_of_its_oxygens_on_Si": 0.26, "share_of_its_oxygens_on_Hf": 0.41}}, "Si_O_Si_bridges": 43, "oxygens_on_one_Si": 10, "O_O_bonds": 0}, "structure_from_the_learned_potentials": {"cell_angstrom": [10.5, 10.5, 31.0], "elements": "O O O Si O O O Si Si Si O O O O Si O O O O O O O O O O Si Si O O O Si Si O Si O O Si O O O Si Si Si O Si O O Si O O O O O O O O Si O Si O O Si Si O Si O Si Si O Si O O O Hf O O Hf O O Hf O O O Hf O O Hf Hf Hf O O Hf Hf O O O Hf Hf O O O O O O O Hf O Hf Hf Hf O O O O O O O Hf O O Hf O O Hf O Hf O O O Hf Hf O Hf O O O O O O O O Hf Hf O O O O O O O O W O W O Sr O Sr O O W O W O O O W O W O O O", "tags": "1001110110101101100000101001101011100010000010100111001000101100001101112212211111121222211122112122221221111212122211112211211111112121122221211111111111111111111111111111", "positions_angstrom": [[8.743, 7.326, 13.546], [8.244, 7.063, 5.495], [1.873, 1.411, 7.314], [2.799, 3.699, 13.951], [2.946, 4.024, 15.514], [2.399, 6.304, 10.528], [1.326, 9.439, 7.583], [5.383, 4.585, 13.053], [9.78, 2.785, 9.946], [7.905, 9.722, 8.79], [4.329, 3.382, 13.356], [9.821, 8.393, 6.773], [7.848, 5.436, 16.035], [1.694, 2.581, 13.507], [4.308, 3.884, 6.703], [1.924, 0.41, 12.176], [5.7, 3.144, 10.341], [9.495, 9.501, 9.12], [7.973, 9.884, 5.579], [5.726, 4.216, 5.98], [7.394, 2.097, 5.847], [3.8, 10.243, 7.808], [10.087, 0.962, 13.434], [7.485, 3.846, 7.896], [6.808, 4.112, 12.428], [7.238, 3.66, 6.284], [0.405, 1.994, 7.063], [0.268, 2.257, 11.157], [7.376, 5.184, 10.047], [1.698, 5.361, 8.05], [6.483, 6.155, 15.579], [2.68, 9.256, 8.431], [3.179, 3.875, 10.673], [3.026, 10.058, 11.388], [8.248, 2.628, 10.595], [7.784, 0.582, 7.909], [1.443, 4.853, 6.519], [3.001, 4.612, 6.009], [5.583, 5.42, 14.422], [8.394, 4.509, 5.505], [8.338, 4.94, 8.754], [3.43, 1.327, 7.704], [1.965, 6.646, 8.989], [0.536, 7.417, 9.046], [7.473, 8.34, 13.724], [4.382, 4.26, 8.307], [9.702, 4.355, 9.549], [0.031, 8.687, 8.176], [7.431, 8.528, 7.752], [2.35, 9.643, 9.978], [3.759, 8.808, 12.179], [9.681, 9.472, 15.32], [0.649, 3.451, 6.427], [0.347, 5.81, 5.716], [7.044, 9.807, 10.161], [4.195, 2.248, 6.616], [9.213, 5.822, 6.031], [9.158, 5.789, 7.658], [7.086, 3.757, 10.856], [9.852, 1.128, 6.183], [8.374, 1.35, 15.553], [0.838, 1.58, 12.56], [8.248, 0.815, 6.356], [3.086, 7.684, 8.37], [8.273, 8.459, 6.336], [10.147, 2.132, 8.459], [3.096, 5.244, 11.524], [4.284, 3.336, 9.633], [3.798, 1.894, 9.176], [9.07, 0.264, 14.509], [8.004, 7.881, 17.177], [5.13, 7.942, 9.935], [9.175, 1.156, 23.229], [5.251, 9.993, 23.93], [4.99, 2.812, 21.353], [3.977, 2.85, 25.128], [5.45, 6.314, 23.618], [2.452, 9.875, 21.063], [9.516, 8.048, 22.832], [3.687, 4.428, 20.993], [2.677, 10.214, 18.389], [5.321, 0.769, 19.87], [1.804, 6.765, 22.017], [2.871, 7.876, 24.874], [6.999, 7.662, 19.667], [1.083, 4.526, 23.435], [5.344, 2.78, 23.587], [7.804, 1.114, 24.766], [0.413, 6.523, 23.417], [6.569, 7.694, 14.902], [10.055, 4.026, 19.52], [1.164, 2.792, 19.863], [2.63, 4.529, 24.737], [3.432, 9.831, 25.323], [9.044, 4.13, 23.004], [7.622, 9.9, 20.757], [0.012, 2.724, 23.694], [3.611, 1.094, 21.03], [6.05, 8.262, 24.419], [6.899, 6.101, 25.115], [3.837, 4.434, 23.092], [6.365, 4.499, 23.21], [5.123, 9.498, 21.64], [8.765, 9.635, 24.728], [1.176, 8.471, 23.965], [7.426, 6.146, 18.165], [9.755, 8.327, 19.161], [3.278, 7.834, 21.198], [8.759, 4.144, 21.011], [8.026, 7.735, 24.289], [9.597, 6.174, 21.039], [9.173, 2.783, 25.247], [1.775, 7.619, 19.642], [1.5, 2.859, 25.3], [1.601, 6.285, 25.178], [1.155, 0.868, 23.759], [9.416, 5.884, 18.165], [8.554, 8.062, 20.97], [10.36, 4.892, 14.548], [1.48, 3.498, 17.828], [10.262, 9.964, 23.166], [3.904, 7.904, 23.216], [1.943, 4.816, 20.073], [8.926, 1.057, 20.45], [6.188, 0.17, 25.505], [6.202, 2.768, 19.55], [7.597, 2.506, 21.099], [10.189, 2.501, 21.427], [7.239, 7.204, 22.482], [0.38, 6.069, 19.497], [3.354, 3.21, 17.48], [10.093, 9.832, 21.19], [7.937, 4.427, 24.613], [7.256, 4.607, 19.573], [6.468, 1.052, 23.201], [4.472, 8.375, 19.461], [4.568, 4.027, 19.015], [6.698, 2.866, 25.096], [9.329, 6.16, 24.625], [3.854, 1.054, 23.252], [4.056, 6.142, 25.136], [1.078, 9.546, 19.5], [2.73, 1.25, 24.898], [2.358, 2.615, 21.561], [0.815, 9.178, 17.44], [5.962, 2.274, 17.386], [0.814, 1.071, 16.23], [0.188, 1.009, 19.343], [7.896, 9.908, 13.694], [2.385, 5.013, 12.978], [6.382, 9.957, 18.156], [9.506, 8.839, 17.134], [1.151, 7.272, 13.749], [2.248, 0.126, 16.642], [4.538, 6.214, 21.33], [9.88, 3.48, 16.64], [5.707, 6.259, 16.988], [3.535, 7.551, 14.279], [6.049, 0.093, 15.722], [3.008, 2.029, 19.274], [5.566, 9.087, 11.08], [7.894, 1.724, 18.797], [5.862, 9.396, 19.868], [2.735, 9.452, 15.408], [4.54, 0.172, 10.979], [3.486, 1.461, 16.52], [10.219, 6.634, 14.507], [10.371, 7.148, 16.187], [6.981, 0.814, 16.958], [8.738, 10.384, 17.505], [6.481, 8.198, 12.415], [4.631, 5.638, 12.004]]}, "structure_after_r2SCAN": {"cell_angstrom": [10.5, 10.5, 31.0], "elements": "O O O Si O O O Si Si Si O O O O Si O O O O O O O O O O Si Si O O O Si Si O Si O O Si O O O Si Si Si O Si O O Si O O O O O O O O Si O Si O O Si Si O Si O Si Si O Si O O O Hf O O Hf O O Hf O O O Hf O O Hf Hf Hf O O Hf Hf O O O Hf Hf O O O O O O O Hf O Hf Hf Hf O O O O O O O Hf O O Hf O O Hf O Hf O O O Hf Hf O Hf O O O O O O O O Hf Hf O O O O O O O O W O W O Sr O Sr O O W O W O O O W O W O O O", "tags": "1001110110101101100000101001101011100010000010100111001000101100001101112212211111121222211122112122221221111212122211112211211111112121122221211111111111111111111111111111", "positions_angstrom": [[8.828, 7.505, 13.344], [8.244, 7.063, 5.495], [1.873, 1.411, 7.314], [2.891, 3.855, 13.869], [3.048, 4.337, 15.38], [2.437, 6.33, 10.499], [1.326, 9.439, 7.583], [5.475, 4.671, 12.984], [9.828, 2.829, 9.924], [7.905, 9.722, 8.79], [4.417, 3.484, 13.316], [9.821, 8.393, 6.773], [7.95, 5.668, 15.872], [1.788, 2.739, 13.422], [4.308, 3.884, 6.703], [2.029, 0.54, 12.129], [5.751, 3.124, 10.313], [9.495, 9.501, 9.12], [7.973, 9.884, 5.579], [5.726, 4.216, 5.98], [7.394, 2.097, 5.847], [3.8, 10.243, 7.808], [10.139, 1.136, 13.218], [7.485, 3.846, 7.896], [6.886, 4.115, 12.411], [7.238, 3.66, 6.284], [0.405, 1.994, 7.063], [0.413, 2.394, 11.06], [7.389, 5.184, 10.042], [1.698, 5.361, 8.05], [6.58, 6.37, 15.419], [2.68, 9.256, 8.431], [3.229, 3.892, 10.662], [3.072, 10.116, 11.352], [8.313, 2.643, 10.589], [7.784, 0.582, 7.909], [1.443, 4.853, 6.519], [3.001, 4.612, 6.009], [5.677, 5.597, 14.288], [8.394, 4.509, 5.505], [8.338, 4.94, 8.754], [3.43, 1.327, 7.704], [1.965, 6.646, 8.989], [0.536, 7.417, 9.046], [7.556, 8.503, 13.544], [4.382, 4.26, 8.307], [9.721, 4.39, 9.522], [0.031, 8.687, 8.176], [7.431, 8.528, 7.752], [2.353, 9.658, 9.974], [3.805, 8.848, 12.121], [9.752, 9.694, 15.059], [0.649, 3.451, 6.427], [0.347, 5.81, 5.716], [7.04, 9.868, 10.135], [4.195, 2.248, 6.616], [9.213, 5.822, 6.031], [9.158, 5.789, 7.658], [7.129, 3.746, 10.846], [9.852, 1.128, 6.183], [8.428, 1.59, 15.258], [0.954, 1.727, 12.468], [8.248, 0.815, 6.356], [3.086, 7.684, 8.37], [8.273, 8.459, 6.336], [10.147, 2.132, 8.459], [3.201, 5.297, 11.455], [4.323, 3.324, 9.63], [3.798, 1.894, 9.176], [9.101, 0.459, 14.264], [8.092, 8.196, 16.916], [5.147, 7.97, 9.839], [9.314, 1.536, 22.957], [5.39, 10.372, 23.658], [5.151, 3.173, 21.091], [4.116, 3.23, 24.855], [5.589, 6.693, 23.345], [2.604, 10.236, 20.771], [9.651, 8.433, 22.566], [3.833, 4.784, 20.726], [2.806, 10.537, 18.073], [5.474, 1.117, 19.602], [1.938, 7.132, 21.732], [3.009, 8.255, 24.601], [7.132, 8.012, 19.434], [1.222, 4.906, 23.162], [5.483, 3.159, 23.315], [7.943, 1.493, 24.493], [0.552, 6.902, 23.145], [6.656, 7.896, 14.736], [10.208, 4.375, 19.236], [1.318, 3.13, 19.604], [2.769, 4.908, 24.464], [3.57, 10.21, 25.05], [9.18, 4.497, 22.73], [7.781, 10.251, 20.456], [0.151, 3.104, 23.422], [3.78, 1.444, 20.784], [6.189, 8.641, 24.146], [7.038, 6.48, 24.842], [3.976, 4.813, 22.819], [6.504, 4.878, 22.938], [5.264, 9.866, 21.371], [8.903, 10.014, 24.455], [1.315, 8.85, 23.692], [7.538, 6.486, 17.975], [9.89, 8.678, 18.909], [3.412, 8.19, 20.919], [8.919, 4.483, 20.738], [8.164, 8.114, 24.016], [9.753, 6.523, 20.792], [9.312, 3.162, 24.974], [1.923, 7.979, 19.364], [1.638, 3.238, 25.027], [1.74, 6.664, 24.906], [1.293, 1.247, 23.486], [9.524, 6.274, 17.968], [8.709, 8.412, 20.72], [10.457, 5.115, 14.377], [1.625, 3.75, 17.583], [10.401, 10.343, 22.893], [4.043, 8.283, 22.943], [2.101, 5.158, 19.776], [9.072, 1.401, 20.141], [6.327, 0.55, 25.232], [6.349, 3.102, 19.283], [7.762, 2.833, 20.803], [10.339, 2.862, 21.148], [7.376, 7.58, 22.204], [0.54, 6.423, 19.246], [3.509, 3.452, 17.267], [10.25, 10.211, 20.917], [8.076, 4.806, 24.34], [7.397, 4.937, 19.335], [6.606, 1.431, 22.928], [4.608, 8.743, 19.174], [4.715, 4.34, 18.766], [6.837, 3.245, 24.823], [9.468, 6.539, 24.352], [3.993, 1.433, 22.979], [4.194, 6.521, 24.864], [1.229, 9.906, 19.217], [2.869, 1.629, 24.626], [2.527, 2.982, 21.288], [0.93, 9.49, 17.17], [6.032, 2.564, 17.135], [0.91, 1.338, 15.919], [0.329, 1.363, 19.045], [7.928, 10.082, 13.458], [2.498, 5.157, 12.905], [6.522, 10.268, 17.895], [9.615, 9.12, 16.899], [1.241, 7.448, 13.481], [2.352, 0.41, 16.331], [4.666, 6.583, 21.03], [9.962, 3.691, 16.508], [5.802, 6.532, 16.816], [3.558, 7.623, 14.28], [6.104, 0.409, 15.472], [3.159, 2.307, 19.02], [5.559, 9.104, 11.008], [8.053, 2.086, 18.467], [6.003, 9.737, 19.618], [2.843, 9.699, 15.126], [4.567, 0.214, 10.914], [3.581, 1.752, 16.185], [10.321, 6.851, 14.294], [10.519, 7.427, 15.951], [7.065, 1.114, 16.688], [8.866, 10.682, 17.227], [6.564, 8.229, 12.262], [4.757, 5.66, 11.855]]}, "run_times": ["melt and quench of 2 cells with the learned potential PET-MAD, 64 runs (172 atoms): 2,326 to 5,954 s each on 4 vCPUs (AMD EPYC, Intel Xeon).", "r²SCAN relaxation, 128 runs (172 atoms): 147 to 1,812 s each on 16 vCPUs (AMD EPYC, Intel Xeon).", "HSE06 single point, 4 runs (172 atoms): 486 to 867 s each on 16 vCPUs (AMD EPYC, Intel Xeon)."]}